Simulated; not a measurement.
{"series": "Fluorite oxides with 2 Sm on cation sites and 1 anion vacancy, in a cell of 32 formula units, stress-free", "what_changes": "the host", "about": "These values are gathered from the members' own records, and the series may have further members that aren't given here. A pair of members is compared in the methods that have both. The methods disagree on it if two put it in opposite orders, each by more than any stated margin, and it's otherwise too close to tell if one is within that margin. Signs are counted likewise. A percentage is null where the mean size is within the margin. Agreement between methods doesn't show that they're right.", "quantities": [{"quantity": "the monoclinic (P2₁/c) phase's energy over the polar phase's, in meV per formula unit", "methods_and_checks": ["DFT, from structures that the learned potential PET-MAD proposed. Each semilocal functional has its own relaxations, and any other method is a single point on those of r²SCAN+rVV10. The nearest checks against measurements follow, for r²SCAN+rVV10. The tetragonal phase's energy over the monoclinic's at 0 K, against the heats of that change in hot HfO2 and ZrO2: 28% too high on 2 values (mark 30%); the change is 98% off. This missed our marks. Whether the dopants with which one lab found a high remanent polarisation (Y, La, Sr, Ba, Nd, Sm and Er) favour polar over monoclinic HfO2, at 6.25%, more than those with a low one (Al, Ga, In, Mg, Co and Ni): 42 of 42 pairs go the right way. This met our marks. The order within either group wasn't tested. Which way HfO2's phases move with more Y, Sr, Ba, Mg or Ce, against experiment: 5 of 6 go the right way. This met our marks. The wrong one is Mg's."], "members": [{"member": "HfO2", "r²SCAN+rVV10": -25.2, "r²SCAN": -44.5, "PBEsol": -44.4, "LDA": -31.0, "HSE06": -56.7}, {"member": "Hf0.5Zr0.5O2", "r²SCAN+rVV10": -20.6, "r²SCAN": -39.3, "PBEsol": -40.4, "LDA": -26.2, "HSE06": -53.4}, {"member": "ZrO2", "r²SCAN+rVV10": -18.3, "r²SCAN": -36.1, "PBEsol": -38.4, "LDA": -23.4, "HSE06": -51.4}], "agreement": {"margin": 2.0, "all methods": {"on_each_member's_sign": {"agree": 3, "disagree": 0}, "on_each_pair's_order": {"agree": 2, "disagree": 0, "too_close_to_tell": 1}}, "r²SCAN against r²SCAN+rVV10": {"on_each_member's_sign": {"agree": 3, "disagree": 0}, "on_each_pair's_order": {"agree": 3, "disagree": 0}, "mean_difference": -18.6, "mean_absolute_difference_as_percent_of_the_mean_size": 87.1, "mean_absolute_difference_in_changes_between_members_as_percent_of_their_mean_size": 21.7}, "PBEsol against r²SCAN+rVV10": {"on_each_member's_sign": {"agree": 3, "disagree": 0}, "on_each_pair's_order": {"agree": 2, "disagree": 0, "too_close_to_tell": 1}, "mean_difference": -19.7, "mean_absolute_difference_as_percent_of_the_mean_size": 92.2, "mean_absolute_difference_in_changes_between_members_as_percent_of_their_mean_size": 13.0}, "LDA against r²SCAN+rVV10": {"on_each_member's_sign": {"agree": 3, "disagree": 0}, "on_each_pair's_order": {"agree": 3, "disagree": 0}, "mean_difference": -5.5, "mean_absolute_difference_as_percent_of_the_mean_size": 25.7, "mean_absolute_difference_in_changes_between_members_as_percent_of_their_mean_size": 10.1}, "HSE06 against r²SCAN+rVV10": {"on_each_member's_sign": {"agree": 3, "disagree": 0}, "on_each_pair's_order": {"agree": 2, "disagree": 0, "too_close_to_tell": 1}, "mean_difference": -32.5, "mean_absolute_difference_as_percent_of_the_mean_size": 152.0, "mean_absolute_difference_in_changes_between_members_as_percent_of_their_mean_size": 23.2}}}, {"quantity": "the tetragonal (P4₂/nmc) phase's energy over the polar phase's, in meV per formula unit", "methods_and_checks": ["DFT, from structures that the learned potential PET-MAD proposed. Each semilocal functional has its own relaxations, and any other method is a single point on those of r²SCAN+rVV10. The nearest checks against measurements follow, for r²SCAN+rVV10. The tetragonal phase's energy over the monoclinic's at 0 K, against the heats of that change in hot HfO2 and ZrO2: 28% too high on 2 values (mark 30%); the change is 98% off. This missed our marks. Whether the dopants with which one lab found a high remanent polarisation (Y, La, Sr, Ba, Nd, Sm and Er) favour polar over monoclinic HfO2, at 6.25%, more than those with a low one (Al, Ga, In, Mg, Co and Ni): 42 of 42 pairs go the right way. This met our marks. The order within either group wasn't tested. Which way HfO2's phases move with more Y, Sr, Ba, Mg or Ce, against experiment: 5 of 6 go the right way. This met our marks. The wrong one is Mg's."], "members": [{"member": "HfO2", "note": "Its own record lists a doubt. The cell that is listed as tetragonal is so only on average. It has distorted with the cell's own period, and only 69% of the Hf and Zr that could have eight bonds keep them. An undistorted tetragonal phase would lie higher.", "r²SCAN+rVV10": 38.6, "r²SCAN": 41.9, "PBEsol": 28.4, "LDA": 18.8, "HSE06": 35.2}, {"member": "Hf0.5Zr0.5O2", "note": "Its own record lists a doubt. The cell that is listed as tetragonal is so only on average. It has distorted with the cell's own period, and only 57% of the Hf and Zr that could have eight bonds keep them. An undistorted tetragonal phase would lie higher.", "r²SCAN+rVV10": 14.8, "r²SCAN": 17.5, "PBEsol": 13.2, "LDA": -1.3, "HSE06": 16.3}, {"member": "ZrO2", "r²SCAN+rVV10": -2.0, "r²SCAN": 4.2, "PBEsol": -2.5, "LDA": -22.6, "HSE06": 4.5}], "agreement": {"margin": 2.0, "all methods": {"on_each_member's_sign": {"agree": 1, "disagree": 1, "too_close_to_tell": 1}, "on_each_pair's_order": {"agree": 3, "disagree": 0}}, "r²SCAN against r²SCAN+rVV10": {"on_each_member's_sign": {"agree": 2, "disagree": 0, "too_close_to_tell": 1}, "on_each_pair's_order": {"agree": 3, "disagree": 0}, "mean_difference": 4.07, "mean_absolute_difference_as_percent_of_the_mean_size": 22.0, "mean_absolute_difference_in_changes_between_members_as_percent_of_their_mean_size": 8.6}, "PBEsol against r²SCAN+rVV10": {"on_each_member's_sign": {"agree": 2, "disagree": 0, "too_close_to_tell": 1}, "on_each_pair's_order": {"agree": 3, "disagree": 0}, "mean_difference": -4.1, "mean_absolute_difference_as_percent_of_the_mean_size": 22.2, "mean_absolute_difference_in_changes_between_members_as_percent_of_their_mean_size": 23.9}, "LDA against r²SCAN+rVV10": {"on_each_member's_sign": {"agree": 1, "disagree": 0, "too_close_to_tell": 2}, "on_each_pair's_order": {"agree": 3, "disagree": 0}, "mean_difference": -18.8, "mean_absolute_difference_as_percent_of_the_mean_size": 102.0, "mean_absolute_difference_in_changes_between_members_as_percent_of_their_mean_size": 11.1}, "HSE06 against r²SCAN+rVV10": {"on_each_member's_sign": {"agree": 2, "disagree": 0, "too_close_to_tell": 1}, "on_each_pair's_order": {"agree": 3, "disagree": 0}, "mean_difference": 1.53, "mean_absolute_difference_as_percent_of_the_mean_size": 20.6, "mean_absolute_difference_in_changes_between_members_as_percent_of_their_mean_size": 24.4}}}, {"quantity": "the polar phase's gap, in eV", "methods_and_checks": ["DFT, from structures that the learned potential PET-MAD proposed. Each semilocal functional has its own relaxations, and any other method is a single point on those of r²SCAN+rVV10. The gap counts a defect's level. The nearest checks against measurements follow. The HSE06 gap, against a film of Hf0.5Zr0.5O2: 6% too high on 1 value (mark 10%). This met our marks."], "members": [{"member": "HfO2", "r²SCAN+rVV10": 3.82, "r²SCAN": 3.89, "PBEsol": 3.4, "LDA": 3.35, "HSE06": 4.91}, {"member": "Hf0.5Zr0.5O2", "r²SCAN+rVV10": 3.79, "r²SCAN": 3.85, "PBEsol": 3.37, "LDA": 3.33, "HSE06": 4.87}, {"member": "ZrO2", "r²SCAN+rVV10": 3.72, "r²SCAN": 3.78, "PBEsol": 3.32, "LDA": 3.29, "HSE06": 4.8}], "agreement": {"margin": 0.03, "all methods": {"on_each_member's_sign": {"agree": 3, "disagree": 0}, "on_each_pair's_order": {"agree": 2, "disagree": 0, "too_close_to_tell": 1}}, "r²SCAN against r²SCAN+rVV10": {"on_each_member's_sign": {"agree": 3, "disagree": 0}, "on_each_pair's_order": {"agree": 2, "disagree": 0, "too_close_to_tell": 1}, "mean_difference": 0.0633, "mean_absolute_difference_as_percent_of_the_mean_size": 1.7, "mean_absolute_difference_in_changes_between_members_as_percent_of_their_mean_size": 10.0}, "PBEsol against r²SCAN+rVV10": {"on_each_member's_sign": {"agree": 3, "disagree": 0}, "on_each_pair's_order": {"agree": 2, "disagree": 0, "too_close_to_tell": 1}, "mean_difference": -0.413, "mean_absolute_difference_as_percent_of_the_mean_size": 10.9, "mean_absolute_difference_in_changes_between_members_as_percent_of_their_mean_size": 20.0}, "LDA against r²SCAN+rVV10": {"on_each_member's_sign": {"agree": 3, "disagree": 0}, "on_each_pair's_order": {"agree": 2, "disagree": 0, "too_close_to_tell": 1}, "mean_difference": -0.453, "mean_absolute_difference_as_percent_of_the_mean_size": 12.0, "mean_absolute_difference_in_changes_between_members_as_percent_of_their_mean_size": 40.0}, "HSE06 against r²SCAN+rVV10": {"on_each_member's_sign": {"agree": 3, "disagree": 0}, "on_each_pair's_order": {"agree": 2, "disagree": 0, "too_close_to_tell": 1}, "mean_difference": 1.08, "mean_absolute_difference_as_percent_of_the_mean_size": 28.7, "mean_absolute_difference_in_changes_between_members_as_percent_of_their_mean_size": 10.0}}}, {"quantity": "the barrier to uniform reversal by the tetragonal structure, in meV per formula unit", "methods_and_checks": ["DFT, from structures that the learned potential PET-MAD proposed. Each semilocal functional has its own relaxations, and any other method is a single point on those of r²SCAN+rVV10. A barrier is its top over the starting state, so it leaves out the larger climb from any lower structure on the way. Barriers have no measured values. The nearest checks against measurements follow, for r²SCAN+rVV10. The steepest slope of a uniform reversal's energy against its polarisation, on the route where it's least, against the coercive fields along c of (111) HfO2 films with Ce, Y or Zr: 7.7 times as large on 5 values (mark 50%). This missed our marks. Films switch by nuclei and moving walls."], "members": [{"member": "HfO2", "r²SCAN+rVV10": 72.3, "r²SCAN": 70.7, "PBEsol": 66.0, "LDA": 64.4, "HSE06": 65.8}, {"member": "Hf0.5Zr0.5O2", "note": "Its own record lists a doubt. In LDA the band by the tetragonal structure settled on another way than in r²SCAN+rVV10, so its top (57.6 meV per formula unit) isn't counted as this route's barrier.", "r²SCAN+rVV10": 53.1, "r²SCAN": 52.0, "PBEsol": 49.3, "HSE06": 50.1}, {"member": "ZrO2", "r²SCAN+rVV10": 36.0, "r²SCAN": 35.6, "PBEsol": 34.1, "LDA": 30.2, "HSE06": 34.9}], "agreement": {"margin": 2.0, "all methods": {"on_each_member's_sign": {"agree": 3, "disagree": 0}, "on_each_pair's_order": {"agree": 3, "disagree": 0}}, "r²SCAN against r²SCAN+rVV10": {"on_each_member's_sign": {"agree": 3, "disagree": 0}, "on_each_pair's_order": {"agree": 3, "disagree": 0}, "mean_difference": -1.03, "mean_absolute_difference_as_percent_of_the_mean_size": 1.9, "mean_absolute_difference_in_changes_between_members_as_percent_of_their_mean_size": 3.3}, "PBEsol against r²SCAN+rVV10": {"on_each_member's_sign": {"agree": 3, "disagree": 0}, "on_each_pair's_order": {"agree": 3, "disagree": 0}, "mean_difference": -4.0, "mean_absolute_difference_as_percent_of_the_mean_size": 7.4, "mean_absolute_difference_in_changes_between_members_as_percent_of_their_mean_size": 12.1}, "HSE06 against r²SCAN+rVV10": {"on_each_member's_sign": {"agree": 3, "disagree": 0}, "on_each_pair's_order": {"agree": 3, "disagree": 0}, "mean_difference": -3.53, "mean_absolute_difference_as_percent_of_the_mean_size": 6.6, "mean_absolute_difference_in_changes_between_members_as_percent_of_their_mean_size": 14.9}, "LDA against r²SCAN+rVV10": {"on_each_member's_sign": {"agree": 2, "disagree": 0}, "on_each_pair's_order": {"agree": 1, "disagree": 0}, "mean_difference": -6.85, "mean_absolute_difference_as_percent_of_the_mean_size": 12.7, "mean_absolute_difference_in_changes_between_members_as_percent_of_their_mean_size": 5.8}}}, {"quantity": "the barrier to uniform reversal across the cation planes, in meV per formula unit", "methods_and_checks": ["DFT, from structures that the learned potential PET-MAD proposed. Each semilocal functional has its own relaxations, and any other method is a single point on those of r²SCAN+rVV10. A barrier is its top over the starting state, so it leaves out the larger climb from any lower structure on the way. Barriers have no measured values. The nearest checks against measurements follow, for r²SCAN+rVV10. The steepest slope of a uniform reversal's energy against its polarisation, on the route where it's least, against the coercive fields along c of (111) HfO2 films with Ce, Y or Zr: 7.7 times as large on 5 values (mark 50%). This missed our marks. Films switch by nuclei and moving walls."], "members": [{"member": "HfO2", "r²SCAN+rVV10": 157.4, "r²SCAN": 168.8, "PBEsol": 157.7, "LDA": 155.3, "HSE06": 184.9}, {"member": "Hf0.5Zr0.5O2", "r²SCAN+rVV10": 139.9, "r²SCAN": 151.0, "PBEsol": 141.9, "LDA": 139.5, "HSE06": 169.0}, {"member": "ZrO2", "r²SCAN+rVV10": 127.2, "r²SCAN": 138.4, "PBEsol": 130.3, "LDA": 128.4, "HSE06": 157.4}], "agreement": {"margin": 2.0, "all methods": {"on_each_member's_sign": {"agree": 3, "disagree": 0}, "on_each_pair's_order": {"agree": 3, "disagree": 0}}, "r²SCAN against r²SCAN+rVV10": {"on_each_member's_sign": {"agree": 3, "disagree": 0}, "on_each_pair's_order": {"agree": 3, "disagree": 0}, "mean_difference": 11.2, "mean_absolute_difference_as_percent_of_the_mean_size": 7.9, "mean_absolute_difference_in_changes_between_members_as_percent_of_their_mean_size": 1.0}, "PBEsol against r²SCAN+rVV10": {"on_each_member's_sign": {"agree": 3, "disagree": 0}, "on_each_pair's_order": {"agree": 3, "disagree": 0}, "mean_difference": 1.8, "mean_absolute_difference_as_percent_of_the_mean_size": 1.3, "mean_absolute_difference_in_changes_between_members_as_percent_of_their_mean_size": 9.3}, "LDA against r²SCAN+rVV10": {"on_each_member's_sign": {"agree": 3, "disagree": 0}, "on_each_pair's_order": {"agree": 3, "disagree": 0}, "mean_difference": -0.433, "mean_absolute_difference_as_percent_of_the_mean_size": 0.9, "mean_absolute_difference_in_changes_between_members_as_percent_of_their_mean_size": 10.9}, "HSE06 against r²SCAN+rVV10": {"on_each_member's_sign": {"agree": 3, "disagree": 0}, "on_each_pair's_order": {"agree": 3, "disagree": 0}, "mean_difference": 28.9, "mean_absolute_difference_as_percent_of_the_mean_size": 20.4, "mean_absolute_difference_in_changes_between_members_as_percent_of_their_mean_size": 8.9}}}, {"quantity": "the barrier on the lowest free path found, in meV per formula unit", "methods_and_checks": ["DFT, from structures that the learned potential PET-MAD proposed. Each semilocal functional has its own relaxations, and any other method is a single point on those of r²SCAN+rVV10. A barrier is its top over the starting state, so it leaves out the larger climb from any lower structure on the way. On a free path the rows of atoms needn't reverse in step, so its barrier depends on the cell's size. The main method is r²SCAN+rVV10. The other methods have only the saddle that is highest in the main one. Barriers have no measured values. The nearest checks against measurements follow, for r²SCAN+rVV10. The steepest slope of a uniform reversal's energy against its polarisation, on the route where it's least, against the coercive fields along c of (111) HfO2 films with Ce, Y or Zr: 7.7 times as large on 5 values (mark 50%). This missed our marks. Films switch by nuclei and moving walls."], "members": [{"member": "HfO2", "r²SCAN": 53.5, "PBEsol": 48.3, "LDA": 46.8}, {"member": "Hf0.5Zr0.5O2", "r²SCAN+rVV10": 41.1, "r²SCAN": 40.5, "PBEsol": 38.7, "LDA": 35.4, "HSE06": 38.9}, {"member": "ZrO2", "r²SCAN+rVV10": 28.4, "r²SCAN": 27.7, "PBEsol": 27.5, "LDA": 24.4, "HSE06": 26.8}]}, {"quantity": "the polarisation that reverses by the tetragonal structure, in μC/cm²", "methods_and_checks": ["DFT, from structures that the learned potential PET-MAD proposed. Each semilocal functional has its own relaxations, and any other method is a single point on those of r²SCAN+rVV10. The nearest checks against measurements follow, for r²SCAN+rVV10. The polarisation by the tetragonal route, against spontaneous ones inferred from Y-doped HfO2 films: 12% off on 3 values (mark 20%). This met our marks. That polarisation, against √3 times the remanent one of (111) HfO2 films with Ce, Y or Zr: 2.1 times as large on 5 values (mark 20%); the changes are 46% off; 2 of 2 go the right way. This missed our marks. A remanent value counts only the part of a film that is polar and switches."], "members": [{"member": "HfO2", "r²SCAN+rVV10": 48.8, "r²SCAN": 47.0, "PBEsol": 49.1, "LDA": 51.3}, {"member": "Hf0.5Zr0.5O2", "r²SCAN+rVV10": 48.4, "r²SCAN": 46.6, "PBEsol": 48.9, "LDA": 50.8}, {"member": "ZrO2", "r²SCAN+rVV10": 47.3, "r²SCAN": 45.4, "LDA": 49.3}]}, {"quantity": "the polarisation that reverses across the cation planes, in μC/cm²", "methods_and_checks": ["DFT, from structures that the learned potential PET-MAD proposed. Each semilocal functional has its own relaxations, and any other method is a single point on those of r²SCAN+rVV10. The nearest checks against measurements follow, for r²SCAN+rVV10. The polarisation by the tetragonal route, against spontaneous ones inferred from Y-doped HfO2 films: 12% off on 3 values (mark 20%). This met our marks. That polarisation, against √3 times the remanent one of (111) HfO2 films with Ce, Y or Zr: 2.1 times as large on 5 values (mark 20%); the changes are 46% off; 2 of 2 go the right way. This missed our marks. A remanent value counts only the part of a film that is polar and switches."], "members": [{"member": "HfO2", "r²SCAN+rVV10": 66.8, "r²SCAN": 68.2, "PBEsol": 66.8, "LDA": 66.5}, {"member": "Hf0.5Zr0.5O2", "r²SCAN+rVV10": 65.8, "r²SCAN": 67.3, "PBEsol": 66.0, "LDA": 65.9}, {"member": "ZrO2", "r²SCAN+rVV10": 66.1, "r²SCAN": 67.6, "PBEsol": 66.2, "LDA": 66.3}], "agreement": {"margin": 0.3, "all methods": {"on_each_member's_sign": {"agree": 3, "disagree": 0}, "on_each_pair's_order": {"agree": 1, "disagree": 0, "too_close_to_tell": 2}}, "r²SCAN against r²SCAN+rVV10": {"on_each_member's_sign": {"agree": 3, "disagree": 0}, "on_each_pair's_order": {"agree": 2, "disagree": 0, "too_close_to_tell": 1}, "mean_difference": 1.47, "mean_absolute_difference_as_percent_of_the_mean_size": 2.2, "mean_absolute_difference_in_changes_between_members_as_percent_of_their_mean_size": 10.0}, "PBEsol against r²SCAN+rVV10": {"on_each_member's_sign": {"agree": 3, "disagree": 0}, "on_each_pair's_order": {"agree": 2, "disagree": 0, "too_close_to_tell": 1}, "mean_difference": 0.1, "mean_absolute_difference_as_percent_of_the_mean_size": 0.2, "mean_absolute_difference_in_changes_between_members_as_percent_of_their_mean_size": 20.0}, "LDA against r²SCAN+rVV10": {"on_each_member's_sign": {"agree": 3, "disagree": 0}, "on_each_pair's_order": {"agree": 1, "disagree": 0, "too_close_to_tell": 2}, "mean_difference": 0.0, "mean_absolute_difference_as_percent_of_the_mean_size": 0.3, "mean_absolute_difference_in_changes_between_members_as_percent_of_their_mean_size": 50.0}}}]}